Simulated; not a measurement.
{"formula": "Ba3Al3N5", "space_group": "P-1", "property": "elastic stiffness", "method": {"name": "r²SCAN, from the stresses under strains of about 1% with the atoms relaxed, at 0 K", "program": "dft", "known_error": "In our tests of r²SCAN on semiconductors and insulators without moments, the bulk modulus was typically 6% from the measured one (167 crystals), and the shear modulus 4%, mostly too high (57)."}, "notes": ["The constants are the independent ones, in Voigt's notation, with x along a and y in the plane of a and b.", "The first three moduli are a polycrystal's, as Hill's means of Reuss's and Voigt's bounds, and they give the sound speeds and the Debye temperature. The hydrostatic bulk modulus is a single crystal's, in the limit of zero pressure. The minimum conductivity is Cahill's estimate of what vibrations alone would carry in the same solid fully disordered, at high temperature, and isn't the crystal's.", "An elastically stable crystal can still have unstable vibrations.", "The remaining notes are on the crystal's structure and ground state.", "The gap in r²SCAN is typically 20 to 30% too narrow, by our tests."], "values": {"bulk_modulus_GPa": 102, "shear_modulus_GPa": 46.5, "young_modulus_GPa": 121, "poisson_ratio": 0.3, "elastically_stable": true, "elastic_constants_GPa": {"C11": 180, "C12": 60.4, "C13": 54.9, "C22": 174, "C23": 81.5, "C33": 170, "C44": 70.1, "C55": 50.2, "C66": 30.5, "C14": -12.1, "C15": 7.9, "C16": -3.2, "C24": 1.9, "C25": 4.4, "C26": 10.2, "C34": 6.1, "C35": -14.7, "C36": -2.8, "C45": -0.6, "C46": -12.5, "C56": -10.4}, "density_g_per_cm3": 5.24, "hydrostatic_bulk_modulus_GPa": 102, "bulk_modulus_bounds_GPa": [102, 102], "shear_modulus_bounds_GPa": [41.1, 51.9], "universal_anisotropy_index": 1.3, "bulk_over_shear_modulus": 2.19, "young_moduli_along_x_y_z_GPa": [147, 118, 117], "linear_compressibilities_along_x_y_z_per_TPa": [3.56, 2.98, 3.31], "longitudinal_sound_speed_km_per_s": 5.59, "transverse_sound_speed_km_per_s": 2.98, "mean_sound_speed_km_per_s": 3.33, "debye_temperature_K": 391, "minimum_lattice_thermal_conductivity_W_per_m_K": 1.0}, "structure": {"cell": {"a": 5.876, "b": 7.566, "c": 8.786, "alpha": 108.76, "beta": 100.74, "gamma": 96.78}, "sites": [["Ba", "2i", 0.1625, 0.1581, 0.217], ["Ba", "2i", 0.1647, 0.3558, 0.882], ["Ba", "2i", 0.3096, 0.9285, 0.6107], ["Al", "2i", 0.1966, 0.47, 0.5806], ["Al", "2i", 0.4017, 0.6077, 0.2933], ["Al", "2i", 0.4157, 0.8195, 0.9772], ["N", "2i", 0.1317, 0.5475, 0.39], ["N", "2i", 0.2806, 0.0154, 0.9223], ["N", "2i", 0.3142, 0.7185, 0.1314], ["N", "2i", 0.3189, 0.2438, 0.5448], ["N", "2i", 0.4361, 0.6115, 0.7812]], "relaxed_in": "r²SCAN", "starting_structure": "a calculated one from the Materials Project"}, "ground_state": {"method": "r²SCAN", "program": "dft", "energy_above_hull_meV_per_atom": 42, "magnetic_order": "none"}, "run_times": {"this_property": ["r²SCAN relaxation in a fixed cell for the elastic constants, 2 runs (22 atoms, 60 k-points): 13 s (4 steps) and 15 s (5 steps) on 16 vCPUs (AMD EPYC).", "r²SCAN relaxation in a fixed cell for the elastic constants, 8 runs (22 atoms, 60 k-points): from 33 s to 3.5 min (both of those: 5 steps) on 4 vCPUs, summing to 11 min.", "r²SCAN relaxation in a fixed cell for the elastic constants, 3 runs (22 atoms, 60 k-points, 5 steps): 4 s each on one H100 GPU, summing to 11 s.", "Together these used 50 vCPU-minutes and 11 s of an H100."]}}